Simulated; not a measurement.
{"formula": "Cu2PO4", "space_group": "P-1", "property": "lattice thermal conductivity", "of": {"temperature_K": 600}, "method": {"name": "the phonons' Boltzmann equation with three-phonon, four-phonon and isotope scattering but none by electrons or spins, and wave-like tunnelling between branches, on forces from r²SCAN", "program": "The DFT code, phono3py 4.13 and FourPhonon 1.3, with our own scripts for the force constants", "known_error": "In our tests near 300 K, some in PBEsol, crystals that were too anharmonic for this method or had imaginary modes came out at 0.3 to 4 times the measured value."}, "notes": ["The crystal is taken as perfectly ordered, and any mixing of its elements on one kind of site, as in a solid solution, would usually lower the conductivity, and greatly if their masses differ widely.", "An element's sites are numbered in the order in which the structure lists them.", "The supercells' electrons are smeared by 0.2 eV, which weakens any anomaly that comes from the Fermi surface.", "Wavevectors q are in the reciprocal axes of the conventional cell.", "The remaining notes are on the crystal's structure and ground state.", "r²SCAN binds monovalent Cu in oxides too weakly against divalent Cu and the metal, by about 0.1 eV for each Cu atom in our test against measurement. So it makes Cu₂O unstable against CuO and Cu, though the real one is stable.", "Without a U, r²SCAN can turn an insulating oxide or halide with moments into a metal.", "r²SCAN can give a metal moments that are too large, or that the real one lacks, and can choose the wrong order."], "caution": "Some of these results are doubtful; see the notes after them.", "structure": {"cell": {"a": 5.999, "b": 6.2, "c": 9.27, "alpha": 74.13, "beta": 84.31, "gamma": 79.59}, "sites": [["Cu", "2i", 0.026, 0.1162, 0.2286], ["Cu", "2i", 0.192, 0.3272, 0.4709], ["Cu", "2i", 0.4356, 0.1856, 0.8485], ["Cu", "2i", 0.4515, 0.6164, 0.8666], ["P", "2i", 0.1209, 0.6989, 0.1164], ["P", "2i", 0.2901, 0.805, 0.5019], ["O", "2i", 0.1245, 0.2561, 0.8305], ["O", "2i", 0.1337, 0.6453, 0.4783], ["O", "2i", 0.151, 0.7132, 0.9452], ["O", "2i", 0.1947, 0.0495, 0.4091], ["O", "2i", 0.2416, 0.4608, 0.1996], ["O", "2i", 0.245, 0.885, 0.1451], ["O", "2i", 0.2783, 0.8024, 0.6685], ["O", "2i", 0.4731, 0.2619, 0.5614]], "relaxed_in": "r²SCAN", "starting_structure": "a calculated one from the Materials Project"}, "values": {"conductivity_W_per_m_K": null}, "ground_state": {"method": "r²SCAN", "program": "dft", "energy_above_hull_meV_per_atom": 24, "magnetic_order": "ferrimagnetic", "kind_of_order_is_decided_in_this_method": false}, "notes_on_the_results": {"notes": ["The conductivity isn't settled, since at 600 K the calculated widths of its phonons are on average 9.9% of their frequencies, and we trust this perturbation theory only up to 8%. Without four-phonon scattering, whose calculated rates are unsure once they are so high, the mean width would be 5.1%. The fitted force constants give no imaginary phonon.", "The solution itself came to 1.11 W/(m K), as a mean over directions. That and the figures below may be far off, and count as no values. In our tests, crystals that were too anharmonic mostly came out at 0.4 to 0.9 times their measured conductivities, but CuI at 4 times. The force constants were fitted to the forces in 142 randomly displaced supercells, without the long-range forces of Born charges, which need a gap.", "By direction, the solution came to 1.59 W/(m K) along a, 0.83 along b and 0.84 along c, and its principal values are 0.75, 0.84 and 1.75. The lowest lies 28° from the normal to a and c.", "The forces are those of the ferrimagnetic state that was calculated, at 0 K. Heat that the spins carry is left out, and so is their scattering of phonons. That scattering would lower the lattice's part, above all where the spins are disordered. In r²SCAN the crystal has no gap, or one of under 0.1 eV. Heat that electrons carry, which is most of a good metal's, is left out, and so is their scattering of phonons. In our test, InAs, InSb and black phosphorus, whose calculated gaps are under 0.1 eV, came within 13% of their measured conductivities. Cu, TiC and θ-TaN came within 15% of the lattice's part in published calculations that have that scattering, but W was 4 times as high. Al was about 2 to 3.5 times as high as published even without it. TiN, HfN, TaC and NbC, which were checked for their high values, were 4 to 9 times as high as published lattice parts.", "The heat capacity is 3.16 MJ/(m³ K). In displacements as large as classical thermal motion's, the cubic forces are 22% of the harmonic ones. The strongest bonds set that figure, which says little of a loosely held atom. Over all the modes, most of which carry little heat, the phonons' widths are on average 9.9% of their frequencies, and would be 5.1% without four-phonon scattering. Four-phonon collisions make 35% of the scattering of those that carry the heat.", "Half of the heat is carried by phonons below 74 cm⁻¹, and nine tenths below 292, in a spectrum that reaches 1154 and whose widest gap runs from 641 to 903. Half is carried by free paths of over 1.1 nm, in modes that hold 1.8% of the heat capacity. Half is carried by phonons that are faster than 1.9 km/s, and half by those that live longer than 0.72 ps. These medians follow whichever modes still carry the heat, so more scattering can raise them. Those figures are of the mean over directions. In the worst one, half of the heat is carried by modes that hold 0.76% of the heat capacity, and the carriers' velocities have a median component that way of 1.1 km/s, and their lifetimes a median of 0.92 ps. In the best, those are 1.8%, 1.6 km/s and 0.57 ps.", "By frequency, in steps of 50 cm⁻¹ from zero, the shares of the heat are 43, 12, 15, 9, 8, 3, 1 and 4%, with 5% above 400. By branch, counted from the lowest at each wavevector, the first 6 carry 19, 20, 5, 1, 1 and 2%, and the other 78 together 51%.", "These are the 8 modes with the largest shares of the heat on this mesh of 245 wavevectors, each with its number of equivalent wavevectors, its frequency, speed and lifetime, and their joint share: branch 2 at q = (1/7, 0, 0), ×2, 22 cm⁻¹, 2.7 km/s, 15 ps, 5.2%; branch 2 at q = (0, 1/7, 0), ×2, 24 cm⁻¹, 2.9 km/s, 11 ps, 4.1%; branch 2 at q = (0, 1/7, 1/5), ×2, 28 cm⁻¹, 3.1 km/s, 9.4 ps, 3.8%; branch 1 at q = (0, 0, 1/5), ×2, 15 cm⁻¹, 2.0 km/s, 22 ps, 3.5%; branch 2 at q = (0, 0, 1/5), ×2, 20 cm⁻¹, 2.6 km/s, 7.6 ps, 2.1%; branch 1 at q = (0, 1/7, −1/5), ×2, 30 cm⁻¹, 2.4 km/s, 9.7 ps, 1.9%; branch 1 at q = (1/7, 0, −1/5), ×2, 27 cm⁻¹, 2.5 km/s, 7.0 ps, 1.6%; branch 3 at q = (0, 1/7, 0), ×2, 38 cm⁻¹, 3.5 km/s, 2.9 ps, 1.6%. The modes nearest Γ also stand for the longer waves that the mesh misses, so their shares, and those of the lowest frequencies, depend on the mesh. The four-phonon rates are sampled at random, so the lifetime and share of a mode that is scattered mostly that way can be far off.", "It would be 31% higher without four-phonon scattering, the same with one isotope of each element, and the same by relaxation times, which treat every collision as resisting the flow. Tunnelling between modes gives 62% of it, or 0.68 W/(m K), which is left out of the shares of the heat above. Our own correction for the longest sound waves, which phono3py's mesh samples poorly, gives 5% of the conductivity. In grains of 100 nm, whose walls scatter every phonon, it is 1.07 W/(m K), or 96% as much. That includes 0.68 W/(m K) of tunnelling, which was calculated again with the walls' scattering added to the modes' widths. Of the heat in those grains, tunnelling aside, half is carried below 95 cm⁻¹ and nine tenths below 338, and the lowest three branches carry 39%. With tunnelling, the conductivity within such a grain is 1.54 W/(m K) along a, 0.80 along b and 0.80 along c. Tunnelling isn't calculated again for the mean values without four-phonon scattering and with one isotope of each element, but is held at 0.68 W/(m K).", "By the fitted force constants, the lowest optical mode at Γ is 52 cm⁻¹, with 88% of its kinetic energy on Cu (80% on Cu3); and the lowest mode of the waves that double the cell, at q = (0, 0, 1/2), is 34 cm⁻¹, with 52% of its kinetic energy on Cu (27% on Cu2 and 12% on Cu1), 33% on O and 15% on P (13% on P2). Under 40 cm⁻¹ the fit can be off by tens of cm⁻¹, and can hide a weak instability. A mode can be low because its atoms are heavy, so these shares needn't show which atom is held most loosely.", "At 600 K its phonons are strongly damped. Heat then also shifts their frequencies, which is left out, and can change the value by a third or more.", "A separate calculation of its harmonic spectrum, by frozen waves, found no imaginary mode at its own wavevectors.", "The remaining notes are on the crystal's structure and ground state.", "The ground state's Fermi level lies about 0.8 eV below a gap of about 0.9 eV, with 4 holes between them for every 28 atoms."]}, "run_times": {"this_property": ["Drawing of randomly displaced supercells: 7 s on 4 vCPUs (AMD EPYC).", "r²SCAN single point, 146 runs (spin-polarised): from 54 s (84 atoms, 16 k-points) to 8.5 min (140 atoms, 48 k-points) on 16 vCPUs, summing to 6.7 h.", "phono3py and FourPhonon, phonon Boltzmann transport with three-phonon scattering and randomly sampled four-phonon processes, after a fit of force constants to given forces (28 atoms, 245 three-phonon q-points): 23 min on 32 vCPUs (AMD EPYC).", "Together these used 119 vCPU-hours."]}}